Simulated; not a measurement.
{"formula": "Ba3Ge6O12N2", "space_group": "P-3", "property": "lattice thermal conductivity", "of": {"temperature_K": 600}, "method": {"name": "the phonons' Boltzmann equation with three-phonon, four-phonon and isotope scattering, and wave-like tunnelling between branches, on forces from r²SCAN", "program": "The DFT code, phono3py 4.13 and FourPhonon 1.3, with our own scripts for the force constants", "known_error": "In our test of r²SCAN near 300 K on 7 crystals with such strongly damped phonons, it was typically a factor of 1.4 from the measured value, and mostly too low."}, "notes": ["The crystal is taken as perfectly ordered, and any mixing of its elements on one kind of site, as in a solid solution, would usually lower the conductivity, and greatly if their masses differ widely.", "The conductivity is a mean over directions, for the perfect lattice as it is at 0 K, whether or not that survives to this temperature.", "The force constants were fitted to the forces in 62 randomly displaced supercells, with Born charges found by perturbation theory with r²SCAN.", "The strongest bonds set the cubic forces' share, which says little of a loosely held atom.", "The carriers' medians are weighted by the heat that each mode carries, and that of the free path needn't be the product of the other two. These medians follow whichever modes still carry the heat, so more scattering can raise them.", "Branches are counted from the lowest at each wavevector.", "The phonons' mesh has 343 wavevectors, and a listed mode's share of the heat is that of all its equivalent wavevectors together. The modes nearest Γ also stand for the longer waves that the mesh misses, so their shares, and those of the lowest frequencies, depend on the mesh. The four-phonon rates are sampled at random, so the lifetime and share of a mode that is scattered mostly that way can be far off.", "Tunnelling between branches is in the conductivity, and is left out of the shares of the heat and of the medians.", "An element's sites are numbered in the order in which the structure lists them.", "Wavevectors q are in the reciprocal axes of the conventional cell.", "The remaining notes are on the crystal's structure and ground state.", "The gap in r²SCAN is typically 20 to 30% too narrow, by our tests."], "caution": "Some of these results are doubtful; see the notes after them.", "structure": {"cell": {"a": 7.774, "c": 6.648}, "sites": [["Ba", "1a", 0, 0, 0], ["Ba", "2d", "1/3", "2/3", 0.1062], ["Ge", "6g", 0.1624, 0.4035, 0.6176], ["O", "6g", 0.0218, 0.3168, 0.3913], ["O", "6g", 0.0469, 0.3571, 0.8454], ["N", "2d", "1/3", "2/3", 0.5621]], "relaxed_in": "r²SCAN", "starting_structure": "a guess, made by putting other elements into another crystal's structure, and relaxing or resizing it with learned potentials"}, "values": {"conductivity_W_per_m_K": 1.1, "conductivity_by_axis_W_per_m_K": {"a": 1.3, "b": 1.3, "c": 0.78}, "isotopically_pure_conductivity_W_per_m_K": 1.1, "conductivity_in_100_nm_grains_W_per_m_K": 1.1, "conductivity_by_axis_within_one_100_nm_grain_W_per_m_K": {"a": 1.2, "b": 1.2, "c": 0.7}, "frequency_below_which_heat_is_carried_in_100_nm_grains_cm-1": {"50%": 47, "90%": 321}, "percent_of_heat_by_the_lowest_three_branches_in_100_nm_grains": 55, "lattice_thermal_diffusivity_mm2_per_s": 0.46, "isochoric_heat_capacity_MJ_per_m3_K": 2.49, "heat_carriers": {"median_free_path_nm": 5.7, "median_speed_km_per_s": 2.2, "median_lifetime_ps": 2.4, "percent_of_heat_capacity_that_carries_half_the_heat": 0.68}, "frequency_below_which_heat_is_carried_cm-1": {"50%": 41, "90%": 294}, "percent_of_heat_by_frequency_cm-1": {"0 to 50": 57, "50 to 100": 16, "100 to 150": 7, "150 to 200": 6, "200 to 250": 3, "250 to 300": 2, "300 to 350": 3, "350 to 400": 3, "over 400": 4}, "percent_of_heat_by_branch": {"1": 25, "2": 20, "3": 16, "4": 3, "5": 2, "6": 1, "7 to 69": 34}, "modes_that_carry_the_most_heat": [{"branch": 1, "at": "q = (1/7, 0, 0)", "equivalent_wavevectors": 6, "frequency_cm-1": 14, "speed_km_per_s": 2.4, "lifetime_ps": 22, "percent_of_heat": 7.1}, {"branch": 3, "at": "q = (1/7, 0, 0)", "equivalent_wavevectors": 6, "frequency_cm-1": 36, "speed_km_per_s": 4.8, "lifetime_ps": 4.9, "percent_of_heat": 6.3}, {"branch": 1, "at": "q = (0, 1/7, 1/7)", "equivalent_wavevectors": 6, "frequency_cm-1": 26, "speed_km_per_s": 2.9, "lifetime_ps": 9.1, "percent_of_heat": 3.9}, {"branch": 3, "at": "q = (0, 0, 1/7)", "equivalent_wavevectors": 2, "frequency_cm-1": 31, "speed_km_per_s": 4.1, "lifetime_ps": 10, "percent_of_heat": 3.7}, {"branch": 2, "at": "q = (0, 1/7, 1/7)", "equivalent_wavevectors": 6, "frequency_cm-1": 29, "speed_km_per_s": 3.2, "lifetime_ps": 6.7, "percent_of_heat": 3.4}, {"branch": 2, "at": "q = (1/7, 0, 0)", "equivalent_wavevectors": 6, "frequency_cm-1": 21, "speed_km_per_s": 3.0, "lifetime_ps": 6.3, "percent_of_heat": 3.2}, {"branch": 2, "at": "q = (1/7, 0, 1/7)", "equivalent_wavevectors": 6, "frequency_cm-1": 26, "speed_km_per_s": 2.6, "lifetime_ps": 9.0, "percent_of_heat": 3.0}, {"branch": 1, "at": "q = (1/7, 0, 1/7)", "equivalent_wavevectors": 6, "frequency_cm-1": 19, "speed_km_per_s": 2.5, "lifetime_ps": 7.0, "percent_of_heat": 2.2}], "heat_capacity_weighted_anharmonic_linewidth_percent_of_frequency": 5.6, "cubic_forces_at_classical_thermal_displacements_percent_of_harmonic": 23, "four_phonon_percent_of_heat_carrying_phonons_scattering": 22, "tunnelling_percent_of_conductivity": 42}, "ground_state": {"method": "r²SCAN", "program": "dft", "energy_above_hull_meV_per_atom": 0, "magnetic_order": "none"}, "notes_on_the_results": {"notes": ["The conductivity would be 18% higher without four-phonon scattering, and unchanged in the relaxation-time approximation.", "Our own correction for the longest sound waves, which phono3py's mesh samples poorly, gives 9% of the conductivity.", "The grains' walls are taken to scatter every phonon. The conductivity in grains includes 0.48 W/(m K) of tunnelling, which was calculated again with the walls' scattering added to the modes' widths. The values by axis within one grain include tunnelling.", "Tunnelling isn't calculated again for the mean values without four-phonon scattering and with one isotope of each element, but is held at 0.48 W/(m K).", "By the fitted force constants, the lowest optical mode at Γ is 57 cm⁻¹, moving the atoms mostly along c, with 79% of its kinetic energy on Ba (68% on Ba1 and 11% on Ba2) and 18% on O (15% on O1); and the lowest mode of the waves that double the cell, at A, is 43 cm⁻¹, moving the atoms mostly perpendicular to c, with 79% of its kinetic energy on Ba (50% on Ba2 and 29% on Ba1) and 12% on O. A mode can be low because its atoms are heavy, so these shares needn't show which atom is held most loosely.", "At 600 K its phonons are strongly damped. Heat then also shifts their frequencies, which is left out, and can change the value by a third or more.", "A separate calculation of its harmonic spectrum, by frozen waves, found no imaginary mode at its own wavevectors."]}, "run_times": {"this_property": ["Drawing of randomly displaced supercells: 2 s on 4 vCPUs (Intel Xeon).", "r²SCAN single point, 64 runs: from 7 s (69 atoms, 4 k-points) to 26 s (115 atoms, 2×2×2 k-mesh) on 16 vCPUs, summing to 14 min.", "r²SCAN single point, 2 runs (69 atoms, 2 k-points): 13 s each on 4 vCPUs (AMD EPYC).", "r²SCAN DFPT permittivity and Born charges with their ground state (23 atoms, 36 k-points, further k-points of its own for the field's response): 19 s on 16 vCPUs (AMD EPYC).", "phono3py and FourPhonon, phonon Boltzmann transport with three-phonon scattering and randomly sampled four-phonon processes, after a fit of force constants to given forces (23 atoms, 343 three-phonon q-points): 5.0 min on 16 vCPUs (Intel Xeon).", "Together these used 5.3 vCPU-hours."]}}